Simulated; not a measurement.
{"formula": "Ce4CmO10", "space_group": "I4/mmm", "property": "relaxed structure and formation energy", "method": {"name": "r²SCAN", "program": "dft", "known_error": "On compounds of Pa to Cm in our tests, with or without rVV10, it missed over 50 measured formation enthalpies by 0.07 to 0.08 eV per atom and 147 volumes by 2.2% on average."}, "notes": ["DFT took every step of the relaxation. No distortion of lower symmetry was looked for, except any that an order of spins or orbitals brings, so the crystal may be unstable against one.", "The values with spin–orbit coupling rest on a further run, with no atom moved and the spins started along c. All the others leave it out. With Pa to Cm we haven't tested the coupling's effect on the formation energy against measurement, and it can differ much between functionals and between programs.", "The hull is built from a list of measured and predicted phases of these elements, in the same method. Most of those were relaxed by a learned potential and then loosely by DFT, which in a few left the potential's cell as it was.", "In our tests the cohesive energies of Th to Cm missed by up to 1 eV per atom.", "The density takes Cm's mass number as 247.", "A label such as Ce1 counts that element's sites, in the structure's order.", "The formation energy is relative to fcc Ce, antiferromagnetic distorted double hcp Cm and O₂ molecules.", "Nearly all the compounds of Cm from which the hull is built are copies of like elements' compounds, so a missing competing phase is likelier than usual.", "Curium has no stable isotope, so this crystal is radioactive.", "Its gap is called direct or indirect in the zone of the magnetic cell, which is twice as large as the crystal's primitive cell and folds its bands.", "r²SCAN can choose the wrong magnetic order, or give one to a crystal that really has none."], "caution": "Some of these results are doubtful; see the notes after them.", "values": {"formation_energy_eV_per_atom": -3.576, "energy_above_hull_meV_per_atom": 3, "cohesive_energy_eV_per_atom": 6.78, "band_gap_eV": 0.37, "gap_is_direct": false, "least_direct_gap_eV": 0.48, "density_g_per_cm3": 8.03, "volume_Å3_per_atom": 13.33, "magnetic_order": "antiferromagnetic", "kind_of_order_is_decided_in_this_method": true, "net_moment_μB_per_formula_unit": 0.0, "formation_energy_with_spin_orbit_eV_per_atom": -3.591, "band_gap_with_spin_orbit_eV": 0.38, "dimensions_of_bonding": 3, "is_polar": false, "nearest_neighbours_Å": {"Cm–O": 2.34, "Ce–O": 2.35}, "neighbours": {"Ce1": "8 O at 2.35 Å [CeO₈ cube]", "Ce2": "8 O at 2.35 Å [CeO₈ cube]", "Cm": "8 O at 2.34 Å [CmO₈ cube]", "O1": "4 Ce at 2.35 Å", "O2": "2 Cm at 2.34 Å and 2 Ce at 2.35 Å", "O3": "4 Ce at 2.35 Å"}, "shortest_distances_of_other_pairs_Å": {"Ce–Cm": 3.83, "Ce–Ce": 3.84, "Cm–Cm": 3.84}, "lowest_mixture_of_other_formulas": [{"formula": "CeO2", "space_group": "Fm-3m", "share_of_atoms": 0.778, "formation_energy_eV_per_atom": -3.718, "structure_is_from": "the Materials Project"}, {"formula": "CeCm9O20", "space_group": "P-1", "share_of_atoms": 0.222, "formation_energy_eV_per_atom": -3.092, "structure_is_by_analogy": true}], "energy_above_that_mixture_meV_per_atom": 3}, "structure": {"cell": {"a": 3.839, "c": 27.132}, "sites": [["Ce", "4e", 0, 0, 0.1999], ["Ce", "4e", 0, 0, 0.4005], ["Cm", "2a", 0, 0, 0], ["O", "4d", 0, 0.5, 0.25], ["O", "8g", 0, 0.5, 0.0496], ["O", "8g", 0, 0.5, 0.1497]], "relaxed_in": "r²SCAN", "before_relaxation": {"source": "a guess, made by putting other elements into another crystal's structure, with its cell estimated from like compounds, by learned potentials and a fit to DFT's volumes", "space_group": "I4/mmm", "cell": {"a": 3.848, "c": 27.213}, "sites": [["Ce", "4e", 0, 0, 0.2], ["Ce", "4e", 0, 0, 0.4], ["Cm", "2a", 0, 0, 0], ["O", "4d", 0, 0.5, 0.25], ["O", "8g", 0, 0.5, 0.0487], ["O", "8g", 0, 0.5, 0.1497]]}}, "notes_on_the_results": {"notes": ["Through its 8 O, Ce1 shares edges with 12 Ce. Through its 8 O, Ce2 shares edges with 8 Ce and 4 Cm. Through its 8 O, Cm shares edges with 8 Ce and 4 Cm.", "Another structure of this formula, one built by analogy with a form of Ce₄SmO₁₀, in space group I4/m, lies 1 meV per atom below the crystal, which counts as a tie, and has nearly the same volume.", "The relaxed crystal is itself among the listed phases, one built by analogy with a form of Ce₄ThO₁₀.", "Spin–orbit coupling changes the gap by at most a third, and on average narrows the direct gaps by under a third of the least one, so the bands are taken not to be inverted by it.", "In r²SCAN, a gap as narrow as this crystal's is often half the real one, or less."]}, "run_times": {"relaxation_and_ground_state": ["r²SCAN single point, 3 runs (15 atoms, spin-polarised): from 44 s (49 k-points) to 91 s (144 k-points, light settings) on 4 vCPUs (Intel Xeon), summing to 3.6 min.", "r²SCAN single point, 6 runs (spin-polarised): from 49 s (30 atoms, 72 k-points, light settings) to 95 s (30 atoms, 256 k-points) on 16 vCPUs (Intel Xeon), summing to 6.6 min.", "r²SCAN relaxation, 2 runs (spin-polarised): 41 s (15 atoms, 200 k-points, 6 steps) and 5.5 min (30 atoms, 256 k-points, 4 steps) on 16 vCPUs.", "r²SCAN single point with band energies, 3 runs (30 atoms, spin-polarised): from 51 s (30 k-points, bands at 10 k-points) to 8.3 min (256 k-points, bands at 82 k-points) on 16 vCPUs (Intel Xeon), summing to 14 min.", "r²SCAN+SOC single point with band energies, 2 runs (30 atoms, 30 k-points): 11 min (bands at 10 k-points) and 2.7 h (with a search for the band edges over many further k-points) on 16 vCPUs (Intel Xeon).", "Together these used 53 vCPU-hours."]}}